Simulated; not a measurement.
{"formula": "Y8SiTe4Se3", "space_group": "R-3m", "property": "surface energy and work function", "of": {"face": "(0 0 0 1)", "terminations": ["4 Y, with SiSe3 at 1.52 Å beneath it as cut", "4 Te, with 4 Y at 2.00 Å beneath it as cut"]}, "method": {"name": "r²SCAN+rVV10 on a slab", "program": "dft", "known_error": "In our r²SCAN tests, work functions were 0.2 eV too low on average and up to 0.7 (37 faces of 16 crystals), and five elements' mean surface energies within 21% of measurement; compounds' are untested."}, "notes": ["The surface stress is rough: in our test on one face of a metal, it went from 0.8 to 1.9 N/m with the mesh and the thickness.", "The cut breaks 19.9 Y–Te (3.10 to 3.19 Å) bonds per nm², for the two new faces together.", "The slab's two sides differ, so its energy and stress are their means, and any pair of numbers is in the order of the terminations.", "The slab is bare and stoichiometric. A learned potential (PET-OMat) chose its cut and starting positions, from which r²SCAN+rVV10 relaxed it, with its middle held. A reconstruction may have been missed, and no other thickness was tried.", "The values leave out spin–orbit coupling."], "values": {"mean_surface_energy_J_per_m2": 1.34, "work_function_eV": [3.77, 5.45], "mean_tensile_surface_stress_averaged_over_directions_N_per_m": 0.4, "outer_atoms_move_out_from_slab_middle_A": [{"Y": -0.01}, {"Te": {"least": -0.07, "greatest": 0.06}}]}, "structure": {"cell": {"a": 8.347, "c": 21.091}, "sites": [["Y", "6c", 0, 0, 0.2608], ["Y", "18h", 0.1615, 0.8385, 0.0719], ["Si", "3a", 0, 0, 0], ["Te", "3b", 0, 0, 0.5], ["Te", "9d", 0.5, 0, 0.5], ["Se", "9e", 0.5, 0, 0]], "relaxed_in": "r²SCAN+rVV10", "starting_structure": "a calculated one from the Alexandria database", "slab": {"atoms": 32, "thickness_A": 14.1, "surface_cell": {"a": 8.35, "b": 8.35, "gamma": 120.0}}}, "ground_state": {"method": "r²SCAN+rVV10", "program": "dft", "energy_above_hull_meV_per_atom": 12, "magnetic_order": "none"}, "notes_on_the_results": {"notes": ["Another cut of this face gives 1.13 J/m², as the mean of its two sides."]}, "run_times": {"this_property": ["The learned potential PET-OMat, first guess at the structure, which DFT may not use (16 atoms): 8 s on 4 vCPUs (AMD EPYC).", "The learned potential PET-OMat, screening and relaxations of candidate slabs, 3 runs (at most 112 atoms): from 38 s (1 face) to 3.9 min (13 faces) on 16 vCPUs (AMD EPYC), summing to 5.3 min.", "r²SCAN+rVV10 relaxation in a fixed cell, 5 runs (32 atoms, 25 k-points, cell with vacuum): from 49 s (4 steps) to 3.0 min (6 steps) on 16 vCPUs (Intel Xeon), summing to 7.9 min.", "r²SCAN+rVV10 single point, 8 runs: from 41 s (16 atoms, 490 k-points) to 1.9 min (16 atoms, 539 k-points) on 16 vCPUs (Intel Xeon), summing to 11 min.", "Together these used 6.4 vCPU-hours.", "These runs were for 5 cuts of its faces together."]}}